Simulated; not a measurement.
{"formula": "Cs2Mn3Se4", "space_group": "Ibam", "property": "magnetic ground state among collinear orders", "method": {"name": "r²SCAN+rVV10", "program": "dft", "known_error": "On insulators without a U in our tests, it told rightly whether a magnet has a net moment or is an antiferromagnet in 124 of 135, missed measured ordered moments by 0.4 μB on average, and gave an order to 9 of 22 that really have none. Its competing phases and elements may have used one too. Put on one zero, their energies agreed within 0.13 meV per atom in nine of ten, but about one magnetic run in fifty ended in another state."}, "notes": ["The moments are spins alone, and a site's is that within a sphere whose radius is about 0.4 of its atom's shortest bond.", "A label such as Mn1 counts that element's sites, in the structure's order.", "Without a U, the gap in r²SCAN+rVV10 of a compound with moments on an open d shell can be several times too narrow."], "caution": "Some of these results are doubtful; see the notes after them.", "structure": {"cell": {"a": 6.028, "b": 11.869, "c": 14.532}, "sites": [["Cs", "8j", 0.2339, 0.3793, 0], ["Mn", "4a", 0, 0, 0.25], ["Mn", "8g", 0, 0.2599, 0.25], ["Se", "16k", 0.2301, 0.1312, 0.1508]], "relaxed_in": "r²SCAN+rVV10", "starting_structure": "a calculated one from the Materials Project"}, "values": {"magnetic_order": "antiferromagnetic", "kind_of_order_is_decided_in_this_method": true, "net_moment_μB_per_formula_unit": 0.0, "site_moments_μB": {"Mn1": [4.22, -4.22], "Mn2": [4.12, -4.12]}, "list_of_orders": [{"order": "the ground state's order (spins opposed in all of the Mn2–Mn2 pairs at 3.16 Å, all of the Mn1–Mn2 pairs at 3.27 Å, none of the Mn2–Mn2 pairs at 5.49 Å and all of the Mn1–Mn1 pairs at 7.23 Å)", "energy_meV_per_magnetic_atom": -204}, {"order": "spins opposed in all of the Mn2–Mn2 pairs at 3.16 Å, all of the Mn1–Mn2 pairs at 3.27 Å, none of the Mn2–Mn2 pairs at 5.49 Å and none of the Mn1–Mn1 pairs at 7.23 Å", "energy_meV_per_magnetic_atom": -203}, {"order": "spins opposed in all of the Mn2–Mn2 pairs at 3.16 Å, half of the Mn1–Mn2 pairs at 3.27 Å, all of the Mn2–Mn2 pairs at 5.49 Å and all of the Mn1–Mn1 pairs at 7.23 Å", "energy_meV_per_magnetic_atom": -187}, {"order": "parallel spins", "energy_meV_per_magnetic_atom": 0}]}, "ground_state": {"method": "r²SCAN+rVV10", "program": "dft", "energy_above_hull_meV_per_atom": 0}, "notes_on_the_results": {"notes": ["By their coarse meshes of k-points, the list's energies can be several meV off.", "Spins are opposed in all of the Mn2–Mn2 pairs at 3.02 Å and in all of the Mn1–Mn2 pairs at 3.09 Å.", "This is the lowest state found from 24 collinear starts. The list's distances and energies, per Mn, are from rougher runs with fewer k-points, on the structure relaxed from parallel spins. With the two compared states relaxed and with the full k-points, this state lies 246 meV per Mn below parallel spins. The list leaves out further states, from −187 up."]}}